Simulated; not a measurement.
{"material": "P6₃/mmc PtSb(10-10) on I4/mmm TiGa₃(001)", "family": "joints between two conductors", "design": {"substrate": "TiGa3", "film": "PtSb", "fit": 1}, "method": "One abrupt interface between two stoichiometric slabs in vacuum, at 0 K, with the film strained to the substrate. Indices are on the axes of each space group's standard setting. Each crystal was relaxed beforehand in r²SCAN+rVV10 in VASP. The learned potential PET-MAD ranked its faces and endings, and with D3 chose the arrangement, and but for magnetic metals and some other magnets set the film's thinning and inner displacements and each slab's far face, which DFT holds as they are. r²SCAN+rVV10 in our DFT code (PAW, 480 eV, dipole correction) relaxed up to 6 Å on each side of the interface, and the same atoms of each slab alone, for up to three pairs of endings. The values are those of the pair with the highest work of separation less the cost of its two cuts, which is the potential's less what the bare slabs gain in DFT.", "check_against_measurements": {"summary": "The works were compared with published values for 30 pairs. The 6 pairs of solid elements, whose values rest on estimated surface energies, were 0.27 J/m² off (root mean square), but the 24 of a metal on a carbide, nitride or boride, mostly measured as liquid drops and then raised by 28% (the median by which the solid metals' calculated surface energies exceed their liquids' measured surface tensions), were 1.3 J/m² too high on average, and their differences hardly beat predicting none (1.15 against 1.26 J/m²). The work functions of 41 faces, nearly all of elements, were 0.31 eV off, and 0.11 eV too low on average. Works between other compounds, and the distance, are unchecked. About a fifth of the library was added after this comparison: most of its magnets, ordered alloys and semimetals, every crystal of over 24 atoms, and those with Pr, Nd or a noble gas.", "properties": {"work of separation": {"bar": "missed, with an error in a change of 1.18 J/m², against a bar of 0.45 and 1.44 for predicting no change", "least_change_taken_as_resolved": "1.45 J/m²"}, "contact potential": {"bar": "missed, with an error in a change of 0.41 eV, against a bar of 0.30 and 0.82 for predicting no change", "least_change_taken_as_resolved": "0.45 eV"}}}, "warnings": ["Nothing tests how far the two crystals would react in time, or whether this interface could be grown. Other faces, endings or oxygen contents can give very different values."], "caution": "Some of these results are doubtful; see the notes after them.", "substrate": {"formula": "TiGa3", "space_group": "I4/mmm", "lattice_lengths_A": [3.751, 3.751, 8.709], "face": "(001)", "cells_in_the_ending": 1, "outer_planes_before_relaxing": "TiGa, Ga₂ at 2.2 Å", "on_the_relaxed_bare_face": "each element's outermost atom lies at a depth of 0.0 Å for Ga and 0.4 Å for Ti", "bare_work_function_eV": 4.33}, "film": {"formula": "PtSb", "space_group": "P6_3/mmc", "lattice_lengths_A": [4.16, 4.16, 5.52], "face": "(10-10)", "cells_in_the_ending": 1, "outer_planes_before_relaxing": "Sb, Pt₂ at 1.2 Å, Sb at 2.4 Å", "on_the_relaxed_bare_face": "each element's outermost atom lies at a depth of 0.0 Å for Sb and 1.3 Å for Pt", "note": "The lattice lengths are the unstrained crystal's, and the bare levels the strained film's.", "bare_work_function_eV": 4.58}, "fit": "4 cells of PtSb(10-10) on 6 of TiGa₃(001), with [0001] along [110], in 84.4 Å² and 136 atoms; the film is strained by −3.9% and −4.4% in the plane and +4.7% along its normal", "values": {"work_of_separation_J_per_m2": 1.88, "shortest_distance_across_A": 2.42, "contact_potential_eV": 0.25}, "standard_errors": {}, "definitions": {"work_of_separation_J_per_m2": "The energy to part the interface into two relaxed slabs, with the film still strained.", "shortest_distance_across_A": "The shortest distance between an atom of the substrate and one of the film.", "contact_potential_eV": "The film's work function less the substrate's, on the bare faces that join."}, "search": ["the learned potential PET-MAD, with D3's dispersion, relaxed 32 placings of 2 pairs of endings, and has a work of separation of 2.06 J/m² for this one", "TiGa₃ ends, before relaxing and in one cell of its face, in TiGa, Ga₂ at 2.2 Å", "PtSb ends, before relaxing and in one cell of its face, in Sb, Pt₂ at 1.2 Å, Sb at 2.4 Å"], "other_endings": ["in the same DFT with TiGa₃ ending in Ga₂, TiGa at 2.2 Å, which ranks 0.50 J/m² behind: contact potential +0.03 eV and work of separation 1.37 J/m², with a bare work function of 4.55 eV for TiGa₃ and Sb–Ga nearest across (its joined cell's furthest atom, of Pt, moved 0.80 Å)"], "bonding": "shortest distance across 2.42 Å (Pt–Ti, the film's atom first); contacts within 1.17 times their covalent radii and 0.7 Å of both atoms' shortest: Pt–Ti 4.7 per nm² at 2.42–2.69 Å, Pt–Ga 7.1 per nm² at 2.54–2.97 Å, Sb–Ti 7.1 per nm² at 2.68–3.34 Å, Sb–Ga 4.7 per nm² at 2.84–2.93 Å", "structure": {"cell_A": [[3.751, 3.751, 0.0], [-11.252, 11.252, 0.0], [0.0, 0.0, 40.32]], "symbols": "Ga Ga Ti Ga Ga Ga Ti Ga Ga Ga Ti Ga Ga Ga Ti Ga Ga Ga Ti Ga Ga Ga Ti Ga Ga Ga Ti Ga Ga Ga Ti Ga Ga Ga Ti Ga Ga Ga Ti Ga Ga Ga Ti Ga Ga Ga Ti Ga Ga Ga Ti Ga Ga Ga Ti Ga Ga Ga Ti Ga Ga Ga Ti Ga Ga Ga Ti Ga Ga Ga Ti Ga Sb Pt Pt Sb Sb Pt Pt Sb Sb Pt Pt Sb Sb Pt Pt Sb Sb Pt Pt Sb Sb Pt Pt Sb Sb Pt Pt Sb Sb Pt Pt Sb Sb Pt Pt Sb Sb Pt Pt Sb Sb Pt Pt Sb Sb Pt Pt Sb Sb Pt Pt Sb Sb Pt Pt Sb Sb Pt Pt Sb Sb Pt Pt Sb", "substrate_atoms": 72, "positions_from_the_learned_potential_A": [[-5.63, 11.26, 6.79], [-3.75, 9.38, 6.79], [-3.75, 11.25, 9.03], [-5.62, 9.37, 8.92], [-3.75, 9.38, 11.13], [-5.63, 11.25, 11.13], [-5.59, 9.4, 13.31], [-7.47, 7.52, 13.34], [-5.56, 11.28, 15.5], [-3.74, 9.43, 15.5], [-7.33, 7.68, 17.73], [-5.37, 9.58, 18.12], [-9.38, 11.26, 6.79], [-7.5, 9.38, 6.79], [-7.5, 11.25, 9.03], [-9.37, 9.37, 8.92], [-7.5, 9.38, 11.13], [-9.38, 11.25, 11.13], [-9.36, 9.38, 13.29], [-7.48, 11.25, 13.29], [-9.37, 11.21, 15.4], [-7.42, 9.39, 15.49], [-7.48, 11.22, 17.5], [-5.66, 13.11, 17.66], [-1.88, 7.5, 6.79], [0.0, 5.63, 6.79], [0.0, 7.5, 9.03], [-1.87, 5.62, 8.92], [0.0, 5.63, 11.13], [-1.87, 7.5, 11.13], [-1.88, 5.62, 13.29], [-0.0, 7.5, 13.28], [-1.86, 7.53, 15.4], [0.03, 5.6, 15.49], [-3.73, 3.78, 17.57], [-1.82, 5.67, 17.44], [-5.63, 7.5, 6.79], [-3.75, 5.63, 6.79], [-3.75, 7.5, 9.03], [-5.62, 5.62, 8.92], [-3.75, 5.63, 11.13], [-5.63, 7.5, 11.13], [-5.62, 5.65, 13.29], [-3.74, 7.52, 13.29], [-5.58, 7.57, 15.51], [-3.75, 5.64, 15.42], [-3.67, 7.51, 17.53], [-5.59, 5.63, 17.56], [1.88, 3.75, 6.79], [-7.5, 13.13, 6.79], [-7.5, 15.0, 9.03], [-9.37, 13.12, 8.92], [-7.5, 13.13, 11.13], [1.88, 3.75, 11.13], [1.85, 1.86, 13.28], [3.73, 3.74, 13.26], [1.81, 3.75, 15.44], [-7.47, 13.12, 15.37], [3.68, 3.74, 17.51], [1.84, 1.85, 17.3], [-1.88, 3.75, 6.79], [0.0, 1.88, 6.79], [0.0, 3.75, 9.03], [-1.87, 1.87, 8.92], [0.0, 1.88, 11.13], [-1.87, 3.75, 11.13], [1.84, 5.61, 13.28], [-0.03, 3.73, 13.31], [-1.91, 3.7, 15.47], [-0.1, 1.84, 15.43], [-0.17, 3.56, 17.65], [1.61, 5.32, 18.52], [-1.64, 7.56, 33.53], [-3.99, 8.03, 32.21], [-5.86, 6.15, 32.21], [-6.33, 8.5, 30.98], [-3.05, 8.97, 29.83], [-5.39, 9.44, 28.53], [-7.27, 7.56, 28.53], [-4.92, 7.09, 27.22], [-1.64, 7.56, 26.09], [-3.99, 8.02, 24.74], [-5.87, 6.14, 24.77], [-6.4, 8.45, 23.49], [-3.08, 8.96, 22.29], [-2.55, 6.64, 20.96], [-4.46, 4.76, 21.09], [-4.97, 7.16, 19.87], [-4.46, 10.37, 33.53], [-6.8, 10.84, 32.21], [-8.68, 8.96, 32.21], [-9.14, 11.31, 30.98], [-5.86, 11.78, 29.83], [-8.21, 12.25, 28.53], [-10.08, 10.38, 28.53], [-7.73, 9.91, 27.22], [-4.45, 10.37, 26.09], [-6.79, 10.82, 24.8], [-8.69, 8.97, 24.79], [-9.12, 11.34, 23.49], [-5.92, 11.82, 22.37], [-5.5, 9.49, 21.18], [-7.34, 7.54, 20.98], [-7.8, 9.99, 19.92], [-7.27, 13.18, 33.53], [1.64, 2.4, 32.21], [-0.24, 0.52, 32.21], [-0.71, 2.87, 30.98], [2.58, 3.34, 29.83], [0.23, 3.81, 28.53], [-1.64, 1.94, 28.53], [0.7, 1.47, 27.22], [-7.27, 13.19, 26.09], [1.67, 2.44, 24.68], [-0.2, 0.54, 24.86], [-0.71, 2.86, 23.57], [2.55, 3.35, 22.27], [-7.79, 13.09, 19.27], [-10.08, 10.39, 21.25], [0.76, 1.34, 19.83], [1.17, 4.74, 33.53], [-1.18, 5.22, 32.21], [-3.05, 3.34, 32.21], [-3.52, 5.68, 30.98], [-0.24, 6.15, 29.83], [-2.58, 6.62, 28.53], [-4.45, 4.75, 28.53], [-2.11, 4.28, 27.22], [1.17, 4.75, 26.09], [-1.15, 5.26, 24.65], [-3.03, 3.37, 24.85], [-3.52, 5.67, 23.44], [-0.22, 6.09, 22.22], [0.47, 3.92, 20.49], [-1.49, 2.07, 21.23], [-2.13, 4.25, 19.81]], "relaxed_positions_A": [[-5.63, 11.26, 6.79], [-3.75, 9.38, 6.79], [-3.75, 11.25, 9.03], [-5.62, 9.37, 8.92], [-3.75, 9.38, 11.13], [-5.63, 11.25, 11.13], [-5.63, 9.37, 13.31], [-7.5, 7.49, 13.33], [-5.63, 11.26, 15.46], [-3.72, 9.37, 15.47], [-7.53, 7.48, 17.66], [-5.59, 9.32, 17.54], [-9.38, 11.26, 6.79], [-7.5, 9.38, 6.79], [-7.5, 11.25, 9.03], [-9.37, 9.37, 8.92], [-7.5, 9.38, 11.13], [-9.38, 11.25, 11.13], [-9.38, 9.37, 13.32], [-7.51, 11.25, 13.3], [-9.39, 11.2, 15.48], [-7.52, 9.37, 15.48], [-7.49, 11.15, 17.65], [-5.68, 13.09, 17.83], [-1.88, 7.5, 6.79], [0.0, 5.63, 6.79], [0.0, 7.5, 9.03], [-1.87, 5.62, 8.92], [0.0, 5.63, 11.13], [-1.87, 7.5, 11.13], [-1.86, 5.63, 13.32], [0.01, 7.51, 13.34], [-1.84, 7.56, 15.45], [0.05, 5.63, 15.52], [-3.67, 3.92, 17.72], [-1.74, 5.76, 17.48], [-5.63, 7.5, 6.79], [-3.75, 5.63, 6.79], [-3.75, 7.5, 9.03], [-5.62, 5.62, 8.92], [-3.75, 5.63, 11.13], [-5.63, 7.5, 11.13], [-5.62, 5.63, 13.29], [-3.75, 7.5, 13.33], [-5.62, 7.43, 15.52], [-3.75, 5.63, 15.47], [-3.68, 7.49, 17.49], [-5.7, 5.41, 18.6], [1.88, 3.75, 6.79], [-7.5, 13.13, 6.79], [-7.5, 15.0, 9.03], [-9.37, 13.12, 8.92], [-7.5, 13.13, 11.13], [1.88, 3.75, 11.13], [1.85, 1.87, 13.33], [3.73, 3.75, 13.3], [1.82, 3.76, 15.52], [-7.49, 13.12, 15.44], [3.64, 3.8, 17.67], [1.87, 1.82, 17.36], [-1.88, 3.75, 6.79], [0.0, 1.88, 6.79], [0.0, 3.75, 9.03], [-1.87, 1.87, 8.92], [0.0, 1.88, 11.13], [-1.87, 3.75, 11.13], [1.86, 5.61, 13.33], [-0.02, 3.74, 13.34], [-1.88, 3.74, 15.54], [-0.09, 1.85, 15.49], [-0.14, 3.59, 17.74], [1.69, 5.53, 18.51], [-1.48, 7.59, 33.76], [-3.82, 8.06, 32.44], [-5.7, 6.18, 32.44], [-6.17, 8.53, 31.22], [-2.89, 8.99, 30.06], [-5.23, 9.46, 28.76], [-7.1, 7.59, 28.76], [-4.76, 7.12, 27.45], [-1.48, 7.59, 26.32], [-3.87, 8.06, 25.01], [-5.71, 6.16, 24.98], [-6.24, 8.5, 23.68], [-2.93, 9.14, 22.54], [-2.34, 6.73, 21.43], [-4.51, 5.09, 20.95], [-4.54, 7.65, 20.02], [-4.29, 10.4, 33.76], [-6.64, 10.87, 32.44], [-8.51, 8.99, 32.44], [-8.98, 11.34, 31.22], [-5.7, 11.81, 30.06], [-8.04, 12.28, 28.76], [-9.91, 10.4, 28.76], [-7.57, 9.94, 27.45], [-4.29, 10.4, 26.32], [-6.62, 10.78, 25.19], [-8.6, 9.04, 24.82], [-8.93, 11.41, 23.58], [-6.09, 11.86, 22.64], [-5.33, 9.68, 21.5], [-7.16, 7.15, 20.03], [-7.62, 9.8, 20.09], [-7.1, 13.21, 33.76], [1.8, 2.43, 32.44], [-0.07, 0.55, 32.44], [-0.54, 2.9, 31.22], [2.74, 3.37, 30.06], [0.4, 3.84, 28.76], [-1.48, 1.97, 28.76], [0.87, 1.5, 27.45], [-7.1, 13.22, 26.32], [1.91, 2.53, 24.75], [0.0, 0.66, 25.12], [-0.49, 2.96, 23.7], [2.65, 3.5, 22.32], [-7.75, 13.15, 19.34], [-9.95, 10.36, 21.38], [0.89, 1.34, 19.98], [1.34, 4.77, 33.76], [-1.01, 5.25, 32.44], [-2.89, 3.37, 32.44], [-3.35, 5.71, 31.22], [-0.07, 6.18, 30.06], [-2.41, 6.65, 28.76], [-4.29, 4.78, 28.76], [-1.94, 4.31, 27.45], [1.34, 4.78, 26.32], [-0.98, 5.35, 24.8], [-2.8, 3.4, 25.11], [-3.4, 5.68, 23.62], [0.02, 6.39, 22.51], [0.73, 3.95, 20.26], [-1.39, 2.24, 21.36], [-1.98, 4.46, 20.02]], "largest_force_eV_per_A": 0.116}, "notes_on_the_results": {"warnings": ["The joined cell has rearranged, moving an atom of Pt in PtSb by 2.1 Å, and another search could end elsewhere.", "The crystals have begun to react or mix, and the values include that. These atoms have lost at least half of their shortest bonds to their own crystal, and are bonded to the other: 1 Ga of TiGa₃ (from Ga to Pt) and 1 Pt of PtSb (from Sb to Ti)."]}, "run_times": ["structure search with the learned potential PET-MAD and D3 (136 atoms): 186 s on 16 vCPUs (Intel Xeon).", "r²SCAN+rVV10 relaxation of a slab in our DFT code, 5 runs (64 to 136 atoms): 100 to 1,499 s each on 16 vCPUs (AMD EPYC, Intel Xeon).", "r²SCAN+rVV10 single point of a slab in our DFT code, 5 runs (64 to 136 atoms): 65 to 335 s each on 16 vCPUs (AMD EPYC)."]}